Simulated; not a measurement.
{"formula": "LaCuGeN", "space_group": "P4/nmm", "property": "relaxed structure and formation energy", "method": {"name": "r²SCAN", "program": "dft", "known_error": "On compounds other than oxides and halides in our tests, it missed measured formation enthalpies by 0.06 eV per atom and volumes by 1.6% on average. Its competing phases and elements may have used any of our builds. Put on one zero, their energies agreed within 0.13 meV per atom in nine of ten, but about one magnetic run in fifty ended in another state."}, "notes": ["A learned potential took the relaxation's first steps, and DFT finished it. No distortion of lower symmetry was looked for, except any that an order of spins or orbitals brings, so the crystal may be unstable against one.", "The hull is built from a list of measured and predicted phases of these elements, in the same method. Most of those were relaxed by a learned potential and then loosely by DFT, which in a few left the potential's cell as it was.", "In our tests the cohesive energies of 22 transition metals missed by 0.4 eV per atom on average, and a compound carries its elements' errors in proportion.", "The states at the Fermi level are averaged over about 0.1 eV.", "The formation energy is relative to double hcp La, fcc Cu, diamond Ge and N₂ molecules.", "Our list of phases has no other structure of this formula, so none was compared."], "values": {"formation_energy_eV_per_atom": -0.861, "energy_above_hull_meV_per_atom": 0, "cohesive_energy_eV_per_atom": 4.98, "band_gap_eV": 0.0, "states_at_fermi_level_per_eV_per_atom": 0.21, "unenhanced_sommerfeld_coefficient_mJ_per_K2_per_mol_of_atoms": 0.49, "density_g_per_cm3": 7.25, "volume_Å3_per_atom": 16.56, "magnetic_order": "none", "dimensions_of_bonding": 3, "is_polar": false, "nearest_neighbours_Å": {"Ge–N": 1.9, "Cu–Ge": 2.39, "La–N": 2.4}, "neighbours": {"La": "5 N (1 at 2.40 and 4 at 2.77 Å), 4 Ge at 3.21 Å, 4 Cu at 3.59 Å and 8 La (4 at 3.83 and 4 at 3.90 Å)", "Cu": "4 Ge at 2.39 Å and 4 Cu at 2.76 Å", "Ge": "1 N at 1.90 Å, 4 Cu at 2.39 Å and 4 La at 3.21 Å", "N": "1 Ge at 1.90 Å and 5 La (1 at 2.40 and 4 at 2.77 Å) [NGeLa₅ octahedron, uneven bonds, angles 85 to 95°]"}, "shortest_distances_of_other_pairs_Å": {"Ge–Ge": 3.9}, "lowest_mixture_of_other_formulas": [{"formula": "LaCu2Ge2", "space_group": "I4/mmm", "share_of_atoms": 0.455, "formation_energy_eV_per_atom": -0.601, "structure_is_from": "the Materials Project"}, {"formula": "La5Ge3N9", "space_group": "Aea2", "share_of_atoms": 0.386, "formation_energy_eV_per_atom": -1.076, "structure_is_by_analogy": true}, {"formula": "LaN", "space_group": "I4mm", "share_of_atoms": 0.091, "formation_energy_eV_per_atom": -1.531, "structure_is_from": "our own calculations"}, {"formula": "Cu", "share_of_atoms": 0.068}], "energy_above_that_mixture_meV_per_atom": -33}, "structure": {"origin_choice": 2, "cell": {"a": 3.903, "c": 8.696}, "sites": [["La", "2c", 0.25, 0.25, 0.3469], ["Cu", "2a", 0.75, 0.25, 0], ["Ge", "2c", 0.25, 0.25, 0.8416], ["N", "2c", 0.25, 0.25, 0.6227]], "relaxed_in": "r²SCAN", "before_relaxation": {"source": "a calculated one from the Alexandria database", "space_group": "P4/nmm", "origin_choice": 2, "cell": {"a": 3.92, "c": 8.747}, "sites": [["La", "2c", 0.25, 0.25, 0.3484], ["Cu", "2a", 0.75, 0.25, 0], ["Ge", "2c", 0.25, 0.25, 0.8395], ["N", "2c", 0.25, 0.25, 0.6206]]}}, "notes_on_the_results": {"notes": ["Through its 5 N, La shares edges with 8 La, and corners with 4 La (La–N–La 169°). That count leaves out Cu and Ge.", "The LaN in the mixture lies 12 meV per atom below a measured form, which is in space group Fm-3m (COD 1537959).", "The relaxed crystal is itself among the listed phases, one from Alexandria.", "No lower state came from starting with parallel spins."]}, "run_times": {"relaxation_and_ground_state": ["The learned potential PET-MAD, first guess at the structure, which DFT may not use (8 atoms): 11 s on 4 vCPUs (AMD EPYC).", "r²SCAN single point, 5 runs (8 atoms): from 7 s (256 k-points, light settings) to 14 s (256 k-points, spin-polarised, light settings) on 4 vCPUs (AMD EPYC), summing to 56 s.", "r²SCAN relaxation (8 atoms, 294 k-points, 5 steps): 18 s on 4 vCPUs (AMD EPYC).", "r²SCAN single point with band energies (8 atoms, 384 k-points, bands at 164 k-points): 18 s on 4 vCPUs (AMD EPYC).", "Together these used 6.9 vCPU-minutes."]}}